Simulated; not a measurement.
{"formula": "C2H6AlF4N5", "space_group": "Fdd2", "property": "effective masses", "method": {"name": "r²SCAN+rVV10 without spin–orbit coupling or phonons, as the bare bands' conductivity masses, averaged over each edge's carriers at 300 K", "program": "The DFT code and BoltzTraP2 26.3.1"}, "notes": ["A carrier's mass is the harmonic mean over directions.", "The distance to the next band is the least at one k-point, among the states within 0.1 eV of the edge.", "A density-of-states mass gives the effective density of states at 300 K, and can lie under the conductivity mass where a band isn't parabolic.", "Values are capped at 50 mₑ. A heavier mass is only rough, and the interpolation's noise can make it far too light.", "Coordinates of k are in the reciprocal axes of the conventional cell.", "The remaining notes are on the crystal's structure and ground state.", "The gap in r²SCAN+rVV10 is typically 20 to 30% too narrow, by our tests."], "caution": "Some of these results are doubtful; see the notes after them.", "values": {"electron_mass_mₑ": 9.1, "electron_masses_by_direction_mₑ": {"along a": 3.5, "along c": 23, "along b": "over 50"}, "electron_density_of_states_mass_mₑ": 13, "effective_density_of_conduction_states_at_300_K_per_cm3": 1.1e+21, "conduction_bottom_at": "zone-boundary point k = (0.5, 0.5, 0.5)", "distance_to_the_next_conduction_band_eV": 0.0, "hole_mass_mₑ": 12, "hole_masses_by_direction_mₑ": {"along c": 5.8, "along a": 18, "along b": 34}, "hole_density_of_states_mass_mₑ": 8.6, "effective_density_of_valence_states_at_300_K_per_cm3": 6.3e+20, "valence_top_at": "Γ", "distance_to_the_next_valence_band_eV": 0.0}, "structure": {"cell": {"a": 20.472, "b": 35.799, "c": 3.597}, "sites": [["Al", "16b", 0.0668, 0.0139, 0.038], ["C", "16b", 0.0158, 0.3309, 0.8319], ["C", "16b", 0.0588, 0.3868, 0.9039], ["N", "16b", -0.001, 0.1109, 0.2375], ["N", "16b", 0.012, 0.2936, 0.8467], ["N", "16b", 0.0275, 0.146, 0.189], ["N", "16b", 0.0697, 0.35, 0.96], ["N", "16b", 0.0985, 0.4142, 0.0049], ["H", "16b", 0.0255, 0.0878, 0.1683], ["H", "16b", 0.0329, 0.2183, 0.3202], ["H", "16b", 0.0449, 0.2796, 1.0041], ["H", "16b", 0.0877, 0.4407, 0.9337], ["H", "16b", 0.1092, 0.3376, 0.0868], ["H", "16b", 0.1085, 0.1585, 0.8867], ["F", "16b", 0.0208, 0.4695, 0.5419], ["F", "16b", 0.0633, 0.0138, 0.5384], ["F", "16b", 0.0911, 0.061, 0.0472], ["F", "16b", 0.1071, 0.2429, 0.2782]], "relaxed_in": "r²SCAN+rVV10", "starting_structure": "a measured one from the Crystallography Open Database"}, "ground_state": {"method": "r²SCAN+rVV10", "program": "dft", "energy_above_hull_meV_per_atom": 91, "magnetic_order": "none"}, "notes_on_the_results": {"notes": ["Electrons, whose edge lies at the zone-boundary point k = (0.5, 0.5, 0.5): 3.52 mₑ along a, 22.9 along c and 830 along b, with a harmonic mean of 9.12. Their density-of-states mass, with all bands and valleys, is 12.5 mₑ. At the edge's own wavevector, the next band lies 0.12 eV higher. Among the states within 0.1 eV of the edge, that vertical distance falls to zero."], "on_the_method": {"known_error": "We have no test on bands as narrow as its electrons' and holes', whose masses depend strongly on the functional, and whose real carriers often hop as small polarons."}}, "run_times": {"this_property": ["r²SCAN+rVV10 single point with band energies, 6 runs (72 atoms, 40 k-points): from 29 s (bands at 2 k-points) to 4.5 min (bands at 320 k-points) on 16 vCPUs (AMD EPYC), summing to 14 min.", "BoltzTraP2, band interpolation and Boltzmann transport (72 atoms, 10 bands, 408 irreducible k-points): 3 s on 4 vCPUs (AMD EPYC).", "Together these used 3.9 vCPU-hours."]}}